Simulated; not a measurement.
{"formula": "SnB2S4", "space_group": "Cccm", "property": "Seebeck coefficient against doping and temperature", "of": {"carriers": "electrons"}, "method": {"name": "Boltzmann equation at a constant relaxation time, on r²SCAN's bands with spin–orbit coupling", "program": "The DFT code and BoltzTraP2 26.3.1", "known_error": "In our only tests with gaps over 1 eV in r²SCAN, on three oxides and TiCoSb, whose gaps reach 2.2 eV, it fell short of all 14 measured coefficients, typically by a third. Our checks add no k-points between the lines that a note describes, so a value can occasionally be off by several times what they show, above all where many bands cross near an edge, as in a supercell."}, "notes": ["Each mass is that of one parabolic band with as many electrons and the same conductivity or Seebeck coefficient.", "The values without an axis are for grains of all orientations side by side.", "While one sign of carrier conducts, the coefficient depends on how the relaxation time changes with energy, and not on its length. The second set of values has scattering in proportion to the density of states, which in doped crystals missed measurements by more, nearly always falling short, and sometimes had the wrong sign.", "The highest power factor is sought among the dopings of 10¹⁷ to 10²¹ per cm³ that give the coefficient the carriers' own sign, and leave the Fermi level within 0.5 eV of the gap.", "Doping only moves the Fermi level in the static crystal's bands, which is crude at 10²¹ per cm³. Phonon drag and polarons are left out, and whether the crystal can be so doped or so heated isn't calculated.", "The remaining notes are on the crystal's structure and ground state.", "The gap in r²SCAN is typically 20 to 30% too narrow, by our tests."], "structure": {"cell": {"a": 5.167, "b": 10.068, "c": 10.076}, "sites": [["Sn", "4a", 0, 0, 0.25], ["B", "8l", 0.0004, 0.2542, 0], ["S", "8k", 0.25, 0.25, 0.1428], ["S", "8l", 0.2439, 0.8923, 0]], "relaxed_in": "r²SCAN", "starting_structure": "a calculated one, made by putting other elements into a structure from the Materials Project or the Crystallography Open Database and relaxing it with the learned potential PET-OMat"}, "values": {"net_doping_per_cm3": [1e+18, 1e+19, 1e+20, 1e+21], "seebeck_coefficient_microvolt_per_K": {"300 K": [-562, -366, -191, -77], "600 K": [-684, -486, -293, -123], "900 K": [-737, -539, -343, -156]}, "seebeck_coefficient_with_scattering_by_density_of_states_microvolt_per_K": {"300 K": [-483, -287, -107, -41], "600 K": [-594, -396, -206, -75], "900 K": [-663, -465, -271, -108]}, "seebeck_coefficient_by_axis_microvolt_per_K": {"a": {"300 K": [-549, -353, -174, -54], "600 K": [-661, -463, -271, -112], "900 K": [-728, -530, -335, -162]}, "b": {"300 K": [-533, -337, -156, -48], "600 K": [-645, -447, -256, -109], "900 K": [-716, -518, -323, -154]}, "c": {"300 K": [-580, -385, -211, -88], "600 K": [-702, -504, -310, -129], "900 K": [-745, -546, -349, -155]}}, "conductivity_over_relaxation_time_1e18_per_ohm_m_s": {"300 K": [0.03, 0.29, 2.8, 21], "600 K": [0.023, 0.23, 2.3, 19], "900 K": [0.019, 0.19, 1.9, 17]}, "conductivity_over_relaxation_time_by_axis_1e18_per_ohm_m_s": {"a": {"300 K": [0.027, 0.27, 2.5, 14], "600 K": [0.018, 0.18, 1.7, 12], "900 K": [0.014, 0.14, 1.3, 11]}, "b": {"300 K": [0.017, 0.16, 1.4, 6.1], "600 K": [0.0096, 0.096, 0.89, 5.6], "900 K": [0.0069, 0.069, 0.66, 5.2]}, "c": {"300 K": [0.045, 0.45, 4.5, 43], "600 K": [0.042, 0.42, 4.2, 38], "900 K": [0.037, 0.37, 3.7, 33]}}, "undoped_seebeck_coefficient_microvolt_per_K": {"900 K": 304}, "undoped_seebeck_coefficient_with_scattering_by_density_of_states_microvolt_per_K": {"900 K": 510}, "undoped_seebeck_coefficient_by_axis_microvolt_per_K": {"a": {"900 K": 537}, "b": {"900 K": 287}, "c": {"900 K": 171}}, "undoped_conductivity_over_relaxation_time_1e18_per_ohm_m_s": {"900 K": 0.00014}, "undoped_conductivity_over_relaxation_time_by_axis_1e18_per_ohm_m_s": {"a": {"900 K": 0.00014}, "b": {"900 K": 4.8e-05}, "c": {"900 K": 0.00024}}, "undoped_carriers_of_each_sign_per_cm3": {"900 K": 2700000000000000.0}, "fermi_level_above_the_conduction_band_bottom_eV": {"300 K": [-0.1, -0.04, 0.03, 0.15], "600 K": [-0.27, -0.15, -0.03, 0.13], "900 K": [-0.47, -0.29, -0.11, 0.1]}, "conductivity_mass_in_electron_masses": {"300 K": [0.95, 0.96, 1.0, 1.3], "600 K": [1.2, 1.2, 1.2, 1.5], "900 K": [1.5, 1.5, 1.5, 1.7]}, "seebeck_mass_in_electron_masses": {"300 K": [1.7, 1.7, 1.9, 2.7], "600 K": [2.2, 2.2, 2.2, 2.3], "900 K": [2.2, 2.2, 2.2, 2.2]}, "highest_power_factor_over_relaxation_time_1e10_W_per_m_K2_s": {"300 K": 14, "600 K": 30, "900 K": 41}, "doping_at_that_power_factor_per_cm3": {"300 K": 5e+20, "600 K": 6e+20, "900 K": 8e+20}, "seebeck_coefficient_at_that_power_factor_microvolt_per_K": {"300 K": -107, "600 K": -158, "900 K": -174}, "gap_of_these_bands_eV": 1.85}, "ground_state": {"method": "r²SCAN", "program": "dft", "energy_above_hull_meV_per_atom": 47, "magnetic_order": "none"}, "notes_on_the_results": {"notes": ["The bands have a gap of 1.85 eV, against a gap of 1.89 eV without spin–orbit coupling.", "Within 0.3 eV of their bottom, the conduction bands have minima at a point near k = (0.24, 1, 0) (2 valleys) and at a point near k = (0.33, 1, 0) (2 valleys, 0.29 eV higher). Here k is in the reciprocal axes of the conventional cell. Valleys with a barrier of under 15 meV between them count as one. Where two bands cross, the interpolation can make the crossing look like a valley.", "The sums count the calculated bands' states within 1.2 eV of the band edges, with BoltzTraP2's limit on the Fermi function's argument (fd._FD_XMAX) set to 60. For the second set, our script finds the mean squared velocity at each energy in bins of 0.005 meV, on up to eight randomly shifted k-meshes.", "BoltzTraP2 interpolated the bands from 881 k-points that symmetry leaves distinct, and misses further points near the edges by about 1 meV. The crystal's lattice planes lie up to 10.1 Å apart, so each k-point near a band edge was put on a line of 12 across the zone, at right angles to those planes. As a check, the sums were repeated with lines of half as many, and with a Fourier series that is smoother from one line to the next, each time with other random shifts. That changes the given tables of Seebeck coefficients and conductivities by 3% or less, with a coefficient's size taken as at least 86 μV/K and at most 500.", "The undoped values hang on the gap, and the coefficient above all on the assumption that electrons and holes have the same relaxation time. At 900 K they hold only for a perfect crystal, since a real one's defects can outnumber so few carriers. At 300 and 600 K so few carriers cross the gap that they aren't given.", "The remaining notes are on the crystal's structure and ground state.", "Another structure of this formula, one built by analogy with a form of SrB₂S₄, in space group P2_1/c, lies 27 meV per atom below the crystal."]}, "run_times": {"this_property": ["r²SCAN+SOC single point with band energies, 3 runs (14 atoms, 48 k-points): from 12 s (bands at 34 k-points) to 38 s (bands at 191 k-points) on 16 vCPUs (AMD EPYC), summing to 82 s.", "r²SCAN+SOC single point with band energies, 3 runs (14 atoms, 48 k-points): from 36 s (bands at 182 k-points) to 97 s (bands at 183 k-points) on 16 vCPUs (Intel Xeon), summing to 3.0 min.", "BoltzTraP2, band interpolation and Boltzmann transport, 3 runs (14 atoms, 10 bands): from 16 s (762 irreducible k-points) to 21 s (881 irreducible k-points) on 4 vCPUs (AMD EPYC), summing to 55 s.", "BoltzTraP2, band interpolation and search for valleys (14 atoms, 10 bands, 340 irreducible k-points): 2 s on 4 vCPUs (Intel Xeon).", "Together these used 73 vCPU-minutes."]}}